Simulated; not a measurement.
{"formula": "CaZn2As2", "space_group": "P-3m1", "property": "point defect", "of": {"defect": "Al on Zn's site"}, "method": {"name": "DD-RSH-CAM supercell at one k-point, with the atoms held where r²SCAN left them after a search in PBEsol, and corrected for its size", "program": "VASP 6.6.1, with our DFT code for the band gap and the permittivities, and pydefect 0.10.1 for the correction", "known_error": "Seventeen donors' levels were 0.19 eV from measured ones on average, but the six deeper than 0.1 eV were 0.4 off and the worst 1.7."}, "notes": ["Charges from +1 to −1 were calculated, in a supercell of 50 atoms whose images lie 10.0 Å apart. There, at one mean-value k-point, away from Γ, VASP relaxed ten defect structures with PBEsol, and then, with r²SCAN, the best at each charge that the defect held. A relaxation stops, often at its first step in the second functional, once it is predicted to gain under 4 meV more in the first or 8 meV in the second, and that gain is counted. One that runs out of steps may have up to 50 meV left. The size correction (after Kumagai and Oba) uses a static permittivity of 18 to 21 by axis.", "Only the nearest neighbours are listed, so longer bonds may be left out.", "A shallow level's depth isn't the hybrid's own, since the model takes its mass and permittivity from the study in r²SCAN."], "caution": "Some of these results are doubtful; see the notes after them.", "values": {"host_band_gap_eV": 1.36, "stable_charges": [1, 0], "transition_levels": [{"charges": "+1/0", "above_valence_band_eV": 1.36, "below_conduction_band_eV": 0.0, "kind": "shallow donor"}]}, "structure": {"cell": {"a": 4.146, "c": 6.99}, "sites": [["Ca", "1a", 0, 0, 0], ["Zn", "2d", "1/3", "2/3", 0.3691], ["As", "2d", "1/3", "2/3", 0.7404]], "relaxed_in": "r²SCAN", "starting_structure": "a measured one from the Crystallography Open Database"}, "ground_state": {"method": "r²SCAN", "program": "our DFT code", "energy_above_hull_meV_per_atom": 0, "magnetic_order": "none"}, "notes_on_the_results": {"notes": ["VASP then ran DD-RSH-CAM on two of the defect's structures and on the perfect cell, with the atoms held. Those are the states that were stable in r²SCAN or might become so, and the hybrid hasn't tested any other charge. The valence-band top is the perfect cell's highest level, moved by r²SCAN's step from its k-point to the true top, and the gap of 1.4 eV is DD-RSH-CAM's by our DFT code. DD-RSH-CAM's share of exact exchange falls from 100% at short range to 9% at long range, which is the inverse of the crystal's electronic permittivity, and is half way between at 0.4 Å.", "As the Fermi level rises through the gap, the defect's charge goes from +1 to 0. (+1/0) is shallow: no deeper state of its electron was found, and a hydrogen-like model with a calculated band mass of 0.2 free-electron masses binds it by under 0.01 eV. No negative state was found to be stable in the gap.", "Counting from the valence-band top, the study from r²SCAN's energies, in HSE06's gap of 1.3 eV, has (+1/0) shallow, under 0.01 eV from the conduction-band bottom by a hydrogen-like model.", "At a charge of +1, it has 4 As at 2.49 Å and 3 Zn at 3.02 to 3.09 Å, where Zn had 4 As at 2.51 to 2.60 Å and 3 Zn at 3.01 Å.", "In DD-RSH-CAM some of the charge is in a band at a charge of 0, so that state is left out.", "At a charge of −1 the extra electrons spread widely from each of the search's usual starting structures that settled in PBEsol, whose conduction band lies too low. So four distorted starting structures were relaxed again at a k-point where that band lies 0.42 eV higher. None gave a settled structure with those electrons localised in the gap. A DX centre isn't ruled out.", "These further numbers aren't settled. A state at a charge of 0 isn't counted, since some of the charge is in a band. If it is counted, then by DD-RSH-CAM's own states, at +1 and 0, (+1/0) lies 0.05 eV below the conduction-band bottom. The energy of so spread an electron depends on the cell. At its one k-point, the perfect crystal's lowest empty level lies 0.29 eV above the conduction-band bottom, and the electron gains up to 0.17 eV by exchange with itself.", "The remaining notes are on the crystal's structure and ground state.", "At its size, the gap in r²SCAN is typically 20 to 40% too narrow, by our tests, and can be under half the real one."]}, "run_times": {"this_property": ["Our DFT code, r²SCAN DFPT permittivity and Born charges with their ground state (5 atoms, 243 k-points, 1,125-point k-mesh for the density and further k-points of its own for the field's response): 92 s on 4 vCPUs (AMD EPYC).", "Our DFT code, RPA@r²SCAN dielectric matrix at one q-point with its ground state (5 atoms, 9 k-points, 934 empty bands, 150 eV screening cutoff): 7 s on 16 vCPUs (AMD EPYC).", "Our DFT code, DD-RSH-CAM single point (5 atoms, 196 k-points): 24 s on 16 vCPUs (AMD EPYC).", "Our DFT code, DD-RSH-CAM's screened stand-in single point with band energies (5 atoms, 196 k-points, bands at 1 k-point): 35 s on 16 vCPUs (AMD EPYC).", "Our DFT code, r²SCAN single point (5 atoms, 144 k-points): 6 s on 4 vCPUs (AMD EPYC).", "Our DFT code, HSE06 single point with band energies (5 atoms, 196 k-points, bands at 1 k-point): 22 s on 16 vCPUs (AMD EPYC).", "Our DFT code, r²SCAN single point with band energies (5 atoms, 240 k-points, bands at 4 k-points): 5 s on 4 vCPUs (AMD EPYC).", "Our DFT code, r²SCAN DFPT Γ-point phonons, permittivity and Born charges with their ground state (5 atoms, 243 k-points, 1,125-point k-mesh for the density and further k-points of its own for the field's response): 39 s on 16 vCPUs (AMD EPYC).", "pydefect, finite-size charge corrections, 10 runs: 2 to 4 s each on 4 vCPUs (AMD EPYC), summing to 23 s.", "Its runs, timed or not, include those on the perfect crystal, and the semilocal search for the defect's structures."]}}